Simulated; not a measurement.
{"formula": "LaAu2Al2", "space_group": "I4/mmm", "property": "optical response and colour of a metal", "method": {"name": "r²SCAN", "program": "dft", "known_error": "In our tests on 21 metals, its reflectance near 633 nm missed the measured one by 4 percentage points in the median, but by 19 to 28 in copper, TiN and AuAl₂, and in an earlier test by 38 in VN."}, "notes": ["The spectrum is that of independent particles, without local fields or spin–orbit coupling. The free electrons' damping isn't calculated, but taken as 0.1 eV. The transitions between bands are smeared by 0.1 eV, and their lifetimes, which would smooth peaks and dips, are left out.", "A reflectance is a flat surface's at normal incidence, and the colour is that of its mirror reflection in daylight. They and ε are means over polarisations. The film is free-standing and has that mean ε, and the sunlight is AM1.5G. The sphere is far smaller than the wavelength, and a value for a range is a mean over photon energy.", "r²SCAN puts the filled d bands of Au too high, so any transitions from them begin too low, in a true metal by some tenths of an eV. r²SCAN misplaces the f levels of La, so the transitions from or to them are unreliable.", "The lowest plasmon is taken as the first energy at which ε₁ rises through zero with an ε₂ under 2, or under 5 if that zero is sharp. The strongest peak of energy loss can lie far higher. Over 8 eV ε₁ often grazes zero, so the plasmon can be many eV wide, and another zero could have counted. Its energy hasn't been tested against measurement."], "structure": {"cell": {"a": 4.333, "c": 11.195}, "sites": [["La", "2a", 0, 0, 0], ["Au", "4e", 0, 0, 0.3753], ["Al", "4d", 0, 0.5, 0.25]], "relaxed_in": "r²SCAN", "starting_structure": "a calculated one from the Open Quantum Materials Database"}, "values": {"unscreened_plasma_energy_of_free_electrons_eV": 5.27, "least_unscreened_plasma_energy_over_polarisations_eV": 4.32, "polarisation_of_plasmon_and_onset": "across c", "lowest_plasmon_eV": 13.15, "interband_onset_eV": null, "reflectance_percent": {"450 nm": 49, "550 nm": 57, "633 nm": 57, "650 nm": 57}, "permittivity_at_633_nm": {"ε1": -3.9, "ε2": 19}, "interband_ε2": {"0.5 eV": 46, "0.75 eV": 33, "1 eV": 28, "1.25 eV": 23, "1.5 eV": 17, "2 eV": 18, "3 eV": 11, "5 eV": 7.3}, "plasmonic_quality_−ε1/ε2_at_633_nm": 0.21, "colour_CIELAB": {"L*": 80, "a*": -4, "b*": 7, "C*": 8}, "sunlight_absorbed_by_an_opaque_piece_percent": 38, "daylight_through_a_10_nm_film_percent": 26, "width_of_hyperbolic_range_eV": 0.0, "absorption_of_a_small_sphere_in_water_um2_per_um3": {"400 to 700 nm": 20, "700 to 1350 nm": 6.2}, "mean_interband_ε2_from_800_to_2500_nm": 28}, "ground_state": {"method": "r²SCAN", "program": "dft", "energy_above_hull_meV_per_atom": 0, "magnetic_order": "none"}, "notes_on_the_results": {"notes": ["The free electrons' plasma energy is 5.27 eV (5.7 across c and 4.3 along c). The plasmon is given for light polarised across c, where the crystal conducts best. That polarisation's ε₁ first rises through zero at 4.44 eV, but with an ε₂ of 6.9 that is too damped to count as a plasmon. The lowest zero that is sharp, or has little loss, is the plasmon at 13.15 eV.", "For light polarised across c, the ε₂ of the transitions between bands is already over 1 at 0.3 eV, the lowest energy that is looked at, so no onset is given. A clear window, in which it stays under 1 just above the plasmon, is looked for only where the plasmon lies under 5 eV.", "The absorption of a small sphere of it in water has no strong, clear peak between 0.5 and 5 eV, but rises to 70 μm² per μm³ by 5 eV. The sphere's plasmon needs ε₁ near −3.5 and a small ε₂.", "From 3.74 eV to 3.97 eV, ε₁ is negative for one polarisation and positive for another, and that is the widest of several such stretches. But to count as hyperbolic it has to be larger in size than ε₂ in both, and no such range is 0.05 eV wide. Within that stretch it comes nearest at 3.84 eV, where ε is −1.8 + 7.7i across c and 0.69 + 8.7i along c."]}, "run_times": {"this_property": ["r²SCAN single point with independent-particle optics (5 atoms, 576 k-points, 72 bands, k·p interpolation between the k-points): 40 s on 4 vCPUs (AMD EPYC)."]}}